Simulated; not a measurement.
{"formula": "Mn3AlB4", "space_group": "Pmmm", "property": "magnetic moments under pressure", "method": {"name": "r²SCAN, from cells of slightly less and more volume with the shape and atoms relaxed, at 0 K", "program": "dft", "known_error": "In our tests of r²SCAN on three strongly magnetic metals, the net moment's fall with pressure was within 12% of the measured one in two of them, but three times too small in YFe₂, and in 29 crystals whose d ln m/d ln V was 1 or more, another meta-GGA found no magnetic order in half, and typically differed by a factor of two in the rest."}, "notes": ["r²SCAN can give V, Cr or Mn moments that are too large, or that the real metal lacks, and may then make it far too soft. In one test, on ten metals in which a third or more of the atoms were of those elements and had at least 1 μB, three bulk moduli were 24 to 43% below the measured ones, and the rest within 18%.", "The remaining notes are on the crystal's structure and ground state.", "r²SCAN can give a metal moments that are too large, or that the real one lacks, and can choose the wrong order."], "values": {"log_moment_slope_with_log_volume": 2.34, "hydrostatic_bulk_modulus_GPa": 137}, "structure": {"cell": {"a": 2.95, "b": 2.976, "c": 8.13}, "sites": [["Mn", "1a", 0, 0, 0], ["Mn", "2r", 0, 0.5, 0.3017], ["Al", "1d", 0.5, 0, 0.5], ["B", "2s", 0.5, 0, 0.2197], ["B", "2t", 0.5, 0.5, 0.1074]], "relaxed_in": "r²SCAN", "starting_structure": "a guess, made by putting other elements into another crystal's structure, and relaxing or resizing it with learned potentials"}, "ground_state": {"method": "r²SCAN", "program": "dft", "energy_above_hull_meV_per_atom": 0, "magnetic_order": "antiferromagnetic"}, "notes_on_the_results": {"notes": ["With 2% less and more volume (steps of 0.02 in ln V), and the shape and atoms relaxed, in the same magnetic order, the pressure changes by +2.91 and −2.56 GPa, which is a bulk modulus of 137 GPa. Each 1% of volume changes a by 0.64%, b by 0.19% and c by 0.17%.", "The integral of the spin density's size, which is 1.09 μB per atom, changes by −4.77% when squeezed and by +4.59% when stretched, so d ln m/d ln V is 2.34."]}, "run_times": {"this_property": ["r²SCAN relaxation in a fixed cell, 6 runs (16 atoms, 576 k-points, spin-polarised): from 18 s (3 steps) to 37 s (4 steps) on 16 vCPUs (AMD EPYC), summing to 2.4 min."]}}